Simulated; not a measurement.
{"formula": "Nb4NiInC2", "space_group": "P-6m2", "property": "plasma frequency and Fermi velocity", "method": {"name": "r²SCAN", "program": "The DFT code and BoltzTraP2 26.3.1", "known_error": "In our tests on 28 metals, its plasma frequencies missed the measured ones by 13% in the median and were mostly too high, most of all in the magnets Fe and FeSn, at 1.7 and 2.6 times the measured."}, "notes": ["BoltzTraP2 interpolated the bands from 144 irreducible k-points. The sums over the Fermi surface are at 300 K, without spin–orbit coupling. The plasma frequency is Drude's, unscreened. All electrons are taken to have one mean free path λ, which isn't calculated. Correlations that make electrons heavier are left out."], "values": {"plasma_frequency_eV": 3.26, "rms_fermi_velocity_1e5_m_per_s": 3.48, "resistivity_times_mean_free_path_1e-16_ohm_m2": 17.4, "lowest_plasma_frequency_eV": 2.37, "highest_plasma_frequency_eV": 3.62, "resistivity_times_mean_free_path_along_best_axis_1e-16_ohm_m2": 13.8, "resistivity_times_mean_free_path_along_worst_axis_1e-16_ohm_m2": 36.6}, "structure": {"cell": {"a": 3.141, "c": 13.633}, "sites": [["Nb", "2g", 0, 0, 0.3217], ["Nb", "2h", "1/3", "2/3", 0.1415], ["Ni", "1a", 0, 0, 0], ["In", "1d", "1/3", "2/3", 0.5], ["C", "2i", "2/3", "1/3", 0.2313]], "relaxed_in": "r²SCAN", "starting_structure": "a calculated one from the Open Quantum Materials Database"}, "ground_state": {"method": "r²SCAN", "program": "dft", "energy_above_hull_meV_per_atom": 92, "magnetic_order": "none"}, "notes_on_the_results": {"notes": ["The plasma frequency is 3.62 eV in the ab plane and 2.37 along c, with a root mean square of 3.26. On their own k-mesh, these sums have 0.49 states per eV and atom at the Fermi level.", "The resistivity times λ is 13.8 × 10⁻¹⁶ Ω m² in the ab plane and 36.6 along c, with a harmonic mean of 17.4."]}, "run_times": {"this_property": ["r²SCAN single point with band energies, 2 runs (8 atoms, 441 k-points): 25 s (bands at 81 k-points) and 54 s (bands at 144 k-points) on 4 vCPUs (Intel Xeon).", "r²SCAN single point with band energies (8 atoms, 441 k-points, bands at 320 k-points): 21 s on 16 vCPUs (Intel Xeon).", "BoltzTraP2, band interpolation and Boltzmann transport, 2 runs (8 atoms, 5 bands): 3 s (81 irreducible k-points) and 4 s (144 irreducible k-points) on 4 vCPUs (AMD EPYC).", "Together these used 11 vCPU-minutes."]}}